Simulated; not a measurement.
{"formula": "CuInCr4S8", "space_group": "F-43m", "property": "Bader charges", "method": {"name": "r²SCAN, with Bader's analysis of the density", "program": "our DFT code", "known_error": "In our tests on over 100 crystals, our DFT code's and VASP's mean charges of an element differed by 0.01 e in the median, and by about 0.3 e at most, in perchlorates, where our DFT code's match a calculation with all the electrons."}, "notes": ["A Bader charge is not an oxidation state: in a salt it's usually smaller, and in an alloy it also counts how the atoms share the space.", "Our own script averages the atoms' charges, and gives any maximum of the density on a bond between two like atoms of a non-metal or metalloid to those atoms.", "The remaining notes are on the crystal's structure and ground state.", "r²SCAN can choose the wrong magnetic order, or give one to a crystal that really has none."], "caution": "The crystal's structure or ground state is in some doubt; see the notes after the results.", "values": {"mean_charges_e": {"Cu": 0.59, "In": 1.37, "Cr": 1.41, "S": -0.95}, "mean_basin_volumes_Å3": {"Cu": 14.4, "In": 18.1, "Cr": 9.7, "S": 23.0}}, "structure": {"cell": {"a": 10.073}, "sites": [["Cu", "4a", 0, 0, 0], ["In", "4c", 0.25, 0.25, 0.25], ["Cr", "16e", 0.6304, 0.6304, 0.6304], ["S", "16e", 0.3897, 0.3897, 0.3897], ["S", "16e", 0.8676, 0.8676, 0.8676]], "relaxed_in": "r²SCAN", "starting_structure": "a calculated one from the Materials Cloud three-dimensional crystals database, as copied in the data set Massive Atomic Diversity"}, "ground_state": {"method": "r²SCAN", "program": "our DFT code", "energy_above_hull_meV_per_atom": 0, "magnetic_order": "antiferromagnetic"}, "notes_on_the_results": {"notes": ["The remaining notes are on the crystal's structure and ground state.", "In its magnetic order, a distortion strains the crystal by up to 0.3% and shifts atoms by up to 0.01 Å, which is averaged out in the structure that is given.", "Without a U, the gap in r²SCAN of a compound with moments on an open d shell can be several times too narrow."]}, "run_times": {"this_property": ["Our DFT code, r²SCAN single point with Bader charges (28 atoms, 108 k-points, spin-polarised): 81 s on 16 vCPUs (AMD EPYC)."]}}